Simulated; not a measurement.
{"formula": "BaLa2O4", "space_group": "Pnma", "property": "core-level shift in X-ray photoemission", "of": {"line": "La 3d", "reference": "fcc lanthanum, in space group 225"}, "method": {"name": "r²SCAN without spin–orbit coupling, with a core electron taken out of one atom in a supercell of 84 atoms, and the valence electrons relaxed (ΔSCF). Our own script subtracts the reference crystal's result", "program": "VASP 6.6.1, with our DFT code and pydefect 0.10.1 for a charged supercell's images", "known_error": "We have set no line of La against a measurement, and it may miss by more than other elements' did. In our tests on 16 lines of oxides with a gap, 11 shifts were 0.4 to 1.5 eV above the measured ones, by 1.1 on average, and the others, which were Ti's and those of the narrow-gap Bi₂O₂Se, were up to 0.8 below them."}, "notes": ["The hole leaves the supercell charged. The screening part includes a correction of +0.42 eV for its periodic images, with the electrons' permittivity of 4.1 to 4.3 that our DFT code gives in r²SCAN.", "Counted from the valence band's top, as the known error's measurements of such crystals are too, a shift tells as much of that top as of the atom's charge. Counted from the Fermi level, as most spectra are, the line would lie higher by up to that top's real distance from the conduction band. The top is r²SCAN's, whose error differs between kinds of state, so a small shift between two crystals with unlike tops may be the functional's.", "A real line of La is often split, since a hole can change the filling of the f shell or couple to it, and this gives only one energy for it. The shell needn't screen the hole here as it does in the reference, which can itself shift the line by 1 eV or more. In our tests, a second code's shift was 0.7 eV lower than VASP's for La in LaN, and 1.2 for Ce in CeO₂.", "The sites of La are numbered as the structure lists them, and a value without a site is the mean over its atoms.", "A positive shift is a higher binding energy than the reference's. The initial-state part is from the level's depth in the ground state, and the screening part is positive where the hole is screened less well than in the reference. Satellites, vibrations and surfaces are left out.", "The level's depth is from the crystal's own cell, and the screening part from two runs of the supercell with the same settings, with the hole and without. There the hole's atom is a species of its own, and the others may have softer PAW files.", "The reference was calculated at its structure as relaxed in r²SCAN.", "The remaining notes are on the crystal's structure and ground state.", "The gap in r²SCAN is typically 20 to 30% too narrow, by our tests."], "caution": "The crystal's structure or ground state is in some doubt; see the notes after the results.", "values": {"binding_energy_shift_eV": 0.05, "initial_state_part_eV": -3.89, "screening_part_eV": 3.94, "binding_energy_shift_by_site_eV": {"La1": -0.01, "La2": 0.12}, "initial_state_part_by_site_eV": {"La1": -4.04, "La2": -3.74}, "screening_part_by_site_eV": {"La1": 4.03, "La2": 3.86}, "counted_from": "the valence band's top", "reference_counted_from": "the Fermi level"}, "structure": {"cell": {"a": 10.715, "b": 3.703, "c": 12.652}, "sites": [["Ba", "4c", 0.2508, 0.25, 0.1456], ["La", "4c", 0.0733, 0.25, 0.8851], ["La", "4c", 0.0844, 0.25, 0.3886], ["O", "4c", 0.0684, 0.25, 0.5778], ["O", "4c", 0.2852, 0.25, 0.8219], ["O", "4c", 0.3726, 0.25, 0.5164], ["O", "4c", 0.4915, 0.25, 0.2837]], "relaxed_in": "r²SCAN", "starting_structure": "a calculated one from the Materials Project"}, "ground_state": {"method": "r²SCAN", "program": "our DFT code", "energy_above_hull_meV_per_atom": 0, "magnetic_order": "none"}, "notes_on_the_results": {"notes": ["Only the shift is given, since we have no measured line of the reference to set a scale.", "The remaining notes are on the crystal's structure and ground state.", "Learned potentials relaxed some other structures of this formula and put them higher, and DFT didn't calculate them, so one may still be lower."]}, "run_times": {"this_property": ["Our DFT code, r²SCAN DFPT permittivity and Born charges with their ground state (28 atoms, 20 k-points, further k-points of its own for the field's response): 27 s on 16 vCPUs (AMD EPYC).", "pydefect, image-charge correction: 2 s on 4 vCPUs (Intel Xeon).", "Its runs, timed or not, include those on its reference."]}}